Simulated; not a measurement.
{"formula": "CsEuFeO3", "space_group": "Cmcm", "property": "orbital make-up of the electronic states", "method": {"name": "r²SCAN+U (U = 2.5 eV on Fe), with Löwdin's projections of the states", "program": "our DFT code", "known_error": "In our tests on eleven compounds of Cr to Ni, VASP's U, which acts on other orbitals than our DFT code's, gave the d states 1 to 9 points more of the valence edge, in one made the lowest empty state another band's, and moved the d states' centre up by up to 0.4 eV and the anion's p down by up to 0.6 in the five where those were compared, while another choice of orbitals often changes a share by 10 to 60% of itself."}, "notes": ["Our DFT code projects the states on free atoms' orbitals, made orthogonal by Löwdin's method, and our own script averages over energy, so counts and shares are approximate.", "A shell's centre is the mean energy of the middle 80% of its filled states, over all its element's atoms, and its marks are the means around their 10% and 90% points. Its count includes its share of the bonds, so a formally empty shell has one too.", "What a shell has below the lowest energy that is counted, as in the 2s bands of N, O and F, is left out, so its count can be short.", "Energies are from the Fermi level, and states are counted down to −12 eV, or −17 for Cs 5p. A shell may have gaps between its marks, so its centre is a mean and needn't be a level. Weight in a distant band can pull a mark far out, and the centre too.", "The U lowers the filled states of the shell that it acts on and raises the empty ones, so these figures depend on its size.", "Densities of states are of both spins, and are converged to about 5%, except beside narrow peaks and in dips. Those at the Fermi level are averaged over about 0.1 eV, so beside a steep edge they take in its tail.", "The empty d shell of Cs isn't projected on, though those of Ca, Sr and Ba are. So the other atoms' figures take in part of that weight, and can read up to about a fifth higher than they would beside one of those three.", "The rest of the states lies in shells that aren't named, such as most elements' outer s, or in no orbital, as between the atoms. Most metals' empty p shells aren't projected on, so their neighbours' counts and shares take in part of that weight.", "The d shell of Eu is wide enough to take in part of the neighbours' states, so its weight in the filled states and at the Fermi level can be too high.", "These states are calculated without spin–orbit coupling, which would split Cs 5p and Eu 4f.", "The remaining notes are on the crystal's structure and ground state.", "r²SCAN can make the volume of a compound of divalent Eu 5% too small.", "r²SCAN+U can choose the wrong magnetic order, or give one to a crystal that really has none."], "caution": "The crystal's structure or ground state is in some doubt; see the notes after the results.", "values": {"filled_shells": {"Cs 5p": {"electrons_per_atom": 5.9, "centre_eV": -10.02, "lower_mark_eV": -10.7, "upper_mark_eV": -9.3}, "Eu 5d": {"electrons_per_atom": 1.1, "centre_eV": -4.6, "lower_mark_eV": -7.2, "upper_mark_eV": -2.4}, "Eu 4f": {"electrons_per_atom": 6.6, "centre_eV": -0.45, "lower_mark_eV": -0.8, "upper_mark_eV": -0.2}, "Fe 3d": {"electrons_per_atom": 5.9, "centre_eV": -6.44, "lower_mark_eV": -8.0, "upper_mark_eV": -2.5}, "O 2p": {"electrons_per_atom": 5.0, "centre_eV": -4.22, "lower_mark_eV": -6.2, "upper_mark_eV": -2.8}}, "states_at_the_fermi_level_per_eV_per_atom": 0.42, "shares_at_the_fermi_level_percent": {"Eu 4f": 82, "Fe 3d": 8, "O 2p": 6, "Eu 5d": 2, "the rest": 2}, "states_at_the_fermi_level_per_eV_per_atom_of_its_element": {"Eu 5d": 0.061, "Eu 4f": 2.05, "Fe 3d": 0.2, "O 2p": 0.049}}, "structure": {"cell": {"a": 3.611, "b": 13.339, "c": 9.825}, "sites": [["Cs", "4c", 0, 0.2591, 0.25], ["Eu", "4a", 0, 0, 0], ["Fe", "4c", 0, 0.5299, 0.25], ["O", "4c", 0, 0.9614, 0.25], ["O", "8f", 0, 0.3987, 0.5854]], "relaxed_in": "r²SCAN+U (U = 2.5 eV on Fe)", "starting_structure": "a calculated one from the Open Quantum Materials Database"}, "ground_state": {"method": "r²SCAN+U", "program": "our DFT code", "energy_above_hull_meV_per_atom": 116, "magnetic_order": "ferrimagnetic", "kind_of_order_is_decided_in_this_method": false}, "notes_on_the_results": {"notes": ["Within 1.5 eV of the Fermi level the density of states, per eV and atom and averaged over about 0.1 eV, is highest (2.38) at −0.40 eV. It stays above half of that from −0.68 to −0.23 eV. Unaveraged, it is under 0.002, as in a gap or a very light band, from about −2.27 to −0.82 eV.", "The remaining notes are on the crystal's structure and ground state.", "Started from a learned potential's guess instead, DFT relaxes the crystal into another form, with space group Cmcm and 19.27 Å³ per atom, which is 16 meV per atom lower.", "Another structure of this formula, one from OQMD in space group Cmcm too, with much the same sites but 2% smaller in volume, lies 16 meV per atom below the crystal.", "The magnetic order is undecided, since the lowest states are too close to rank with confidence.", "The electrons with a U may settle in several states, and this is the lowest that a search found in this cell.", "r²SCAN puts europium's filled 4f states too high, which often closes a gap, and then makes its magnetic order unreliable. In that functional the crystal's electrons nearly fill whole bands, so the real one may well be a semiconductor."]}, "run_times": {"this_property": ["Our DFT code, r²SCAN+U single point with density of states (12 atoms, 400 k-points, 2,527-point k-mesh for the density of states, spin-polarised): 4.4 min on 16 vCPUs (Intel Xeon)."]}}